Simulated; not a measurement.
{"fragment": "CH3I", "formula": "CH3I", "face": "ScSi(010)", "about": "Part of a network of reactions for the thermal atomic layer deposition of ScSi on itself. The slab was cut from the crystal at rev-vdW-DF2's lattice (a = 3.975, b = 9.870, c = 3.658 Å), and is 7.6 Å thick, with its lowest 50% of atoms held and Sc and Si outermost. In rev-vdW-DF2 it had the lowest surface energy of 26 endings of 9 low-index faces that aren't polar, each in its smallest cell, at chemical potentials midway between those of the film's equilibria with its two neighbouring solids. In rev-vdW-DF2's tests of this slab with Cl, CO and an adatom, a finer k-mesh than the energies' moved an energy of adsorption by up to 0.01 eV (0.6%), a wider cell (where the site was the same) by 0.007 eV (0.3%), and more held layers by 0.02 eV (1.1%), where the percentages are of those energies' mean size. Its low work function can bring the program's warning of density in the vacuum, but 7.5 Å more vacuum moved the energies of HN(CH₃)₂, CH₃ and Br by at most 0.001 eV (0.1% of their binding).", "method": "Plane-wave PAW DFT. rev-vdW-DF2 made the structures and vibrations, from starts that learned potentials proposed, and r²SCAN+rVV10, optB88-vdW and RPBE are single points on those structures. optB88-vdW is close kin to rev-vdW-DF2, so their agreement shows little, and RPBE has no dispersion, so it binds large fragments too weakly. A star marks what is adsorbed. Each fragment is alone in its cell on a clean face, where a film that grows is crowded and rough. Energies are electronic, with no zero-point energy unless they say so. The slab is Sc32Si32, with its lowest 32 atoms held, in a cell of 1.16 nm² by 25 Å, with a dipole correction. Its k-mesh is 2×2 shifted for structures and 3×3 for energies, which are extrapolated from a Gaussian smearing of 0.2 eV. Each energy had a search for lower electronic states. rev-vdW-DF2's also tested for a magnet, and the other methods have spin only where it found one. Free molecules and solids were relaxed in rev-vdW-DF2 too, in cells and meshes of their own, and each method has one cutoff for them and the slab. Atoms count as bonded within 1.22 times the sum of their covalent radii plus 0.1 Å, and hollows of different stacking aren't told apart. Wavenumbers are with the slab held still, so by the reduced mass the stretch of a bond to one of its atoms is too low, by up to about half where that atom is much the lighter.", "search": "The learned potential PET-MAD relaxed 40 starts, which were made by docking it at random sites. It then tried 16 changes to the lowest. Another learned potential relaxed 96 more starts. DFT relaxed 5 of the proposed structures.", "known_errors": ["Against 9 binding energies of H, O and small molecules on Ru, Rh and Ir, derived from measurements, the mean absolute error was 0.33 eV (29% of the mean size) in rev-vdW-DF2, 0.49 (43%) in r²SCAN+rVV10, 0.33 (29%) in optB88-vdW and 0.29 (25%) in RPBE. In rev-vdW-DF2, all of them were too strong. RPBE's error is mostly that of NH₃ and two alkanes, which it binds too weakly or not at all. In rev-vdW-DF2, 7 differences between them of over 0.2 eV (0.61 on average) were 25% off, and 100% had the right sign. So rev-vdW-DF2 missed our pass mark (0.2 eV and 25%, with differences under 50% off and 85% right in sign). Trends between faces are barely tested. No measured case had a halogen, a precursor or a large ligand, or was on Mo or a compound.", "A random 75 early fragments were searched again, about three times as hard and from another seed. In rev-vdW-DF2 that found a state over 0.1 eV lower (3% of a mean formation energy) in 6 of them, by at most 0.8 eV. The larger ones among them had had about 50 to 65 starts on PET-MAD, where later ones have 112."], "first_starts_that_became_something_else_on_PET-MAD": {"CH3* + I*": 12}, "adsorption_energy_eV": {"reaction": "CH3I(g) → CH3I*", "rev-vdW-DF2": -0.92, "r²SCAN+rVV10": -0.93, "optB88-vdW": -0.96, "RPBE": -0.37, "range": "0.59 eV, 74% of their mean size (0.04 eV without RPBE)", "signs": "agree"}, "formation_energy_eV": {"reaction": "CH4(g) + HI(g) → CH3I* + H2(g)", "rev-vdW-DF2": -0.26, "r²SCAN+rVV10": -0.2, "optB88-vdW": -0.33, "RPBE": 0.37, "range": "0.70 eV, 241% of their mean size (0.13 eV without RPBE)", "signs": "differ, but only by RPBE's"}, "desorption": {"about": "Whole, by detailed balance with an ideal gas, assuming that every collision sticks with no barrier, on 15 sites a nm². It may react sooner. The adsorbate's atoms vibrate harmonically on a rigid slab, with imaginary modes and those under 50 cm⁻¹ raised to that, which understates the entropy of what is loosely bound.", "°C": [200, 300, 400], "rev-vdW-DF2_zero_point_change_on_adsorbing_eV": -0.01, "free_energy_of_adsorption_at_10_Pa_eV": {"rev-vdW-DF2": [0.17, 0.38, 0.6], "r²SCAN+rVV10": [0.15, 0.37, 0.58], "optB88-vdW": [0.13, 0.34, 0.55], "RPBE": [0.72, 0.94, 1.15]}, "log10_rate_constant_per_s": {"rev-vdW-DF2": [5.6, 7.2, 8.2], "r²SCAN+rVV10": [5.5, 7.0, 8.1], "optB88-vdW": [5.2, 6.8, 7.9], "RPBE": [11.5, 12.0, 12.4], "range": [6.3, 5.2, 4.5], "range_without_RPBE": [0.4, 0.4, 0.3]}}, "in_rev-vdW-DF2": {"bonded": "I to 2 Sc", "bonds_to_the_slab_Å": {"I5–Sc(s)": [3.07, 3.08]}, "own_bonds_Å": {"C1–H2": 1.09, "C1–H3": 1.09, "C1–H4": 1.09, "C1–I5": 2.26}, "bader_charge_e": -0.27, "bader_charges_e": {"C1": -0.18, "H2": 0.03, "H3": 0.03, "H4": 0.03, "I5": -0.18}, "work_function_eV": {"clean": 2.93, "with_it": 2.77}, "d_band_centre_of_the_bonded_atoms_when_clean_eV": 1.38, "largest_move_of_a_slab_atom_Å": 0.08, "wavenumbers_cm-1": "34 38 70 79 88 92 348 762 773 1130 1396 1400 2971 3095 3105", "poses_and_their_eV_above_it_on_the_structures_mesh": [["I to 2 Sc", 0.0], ["I to 2 Sc", 0.06]], "structure_Å": "C1 0.00 0.00 3.97; H2 -0.70 -0.59 4.57; H3 0.67 -0.62 3.37; H4 0.53 0.74 4.57; I5 -1.23 1.14 2.46; Sc(s) 0.43 2.06 0.04; Sc(s) -2.01 -0.59 0.04"}, "run_times": ["a search for a fragment's poses with the learned potential PET-MAD (69 atoms): 175 s on 16 vCPUs (Intel Xeon).", "relaxations with a learned potential, and not DFT (69 atoms): 14 s on one shared H100.", "rev-vdW-DF2 relaxation of a slab, 6 runs (64 to 69 atoms): 66 to 393 s each on 16 vCPUs (Intel Xeon).", "rev-vdW-DF2 single point on a slab, with a search for lower electronic states, 3 runs (64 to 69 atoms): 26 to 415 s each on 16 vCPUs (AMD EPYC, Intel Xeon).", "r²SCAN+rVV10 single point on a slab, with a search for lower electronic states, 2 runs (64 to 69 atoms): 99 to 231 s each on 16 vCPUs (AMD EPYC, Intel Xeon).", "optB88-vdW single point on a slab, with a search for lower electronic states, 2 runs (64 to 69 atoms): 34 to 56 s each on 16 vCPUs (AMD EPYC, Intel Xeon).", "RPBE single point on a slab, with a search for lower electronic states, 2 runs (64 to 69 atoms): 29 to 48 s each on 16 vCPUs (AMD EPYC, Intel Xeon).", "rev-vdW-DF2 force constants of an adsorbate by finite differences in the DFT code (69 atoms): 507 s on 16 vCPUs (AMD EPYC)."]}